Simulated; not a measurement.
{"formula": "YPt2B", "space_group": "P6_222", "property": "optical response and colour of a metal", "method": {"name": "r²SCAN", "program": "dft", "known_error": "In our tests on 21 metals, its reflectance near 633 nm missed the measured one by 4 percentage points in the median, but by 19 to 28 in copper, TiN and AuAl₂, and in an earlier test by 38 in VN."}, "notes": ["The spectrum is that of independent particles, without local fields or spin–orbit coupling. The free electrons' damping isn't calculated, but taken as 0.1 eV. The transitions between bands are smeared by 0.1 eV, and their lifetimes, which would smooth peaks and dips, are left out.", "A reflectance is a flat surface's at normal incidence, and the colour is that of its mirror reflection in daylight. They and ε are means over polarisations. The film is free-standing and has that mean ε, and the sunlight is AM1.5G. The sphere is far smaller than the wavelength, and a value for a range is a mean over photon energy. The dip is the lowest clear local minimum from 390 to 750 nm, and its place is only rough.", "The lowest plasmon is taken as the first energy at which ε₁ rises through zero with an ε₂ under 2, or under 5 if that zero is sharp. The strongest peak of energy loss can lie far higher. Over 8 eV ε₁ often grazes zero, so the plasmon can be many eV wide, and another zero could have counted. Its energy hasn't been tested against measurement."], "values": {"unscreened_plasma_energy_of_free_electrons_eV": 1.64, "least_unscreened_plasma_energy_over_polarisations_eV": 1.29, "polarisation_of_plasmon_and_onset": "along c", "lowest_plasmon_eV": 11.34, "interband_onset_eV": null, "reflectance_percent": {"450 nm": 45, "550 nm": 49, "633 nm": 51, "650 nm": 50}, "permittivity_at_633_nm": {"ε1": 4.5, "ε2": 21}, "dip_in_reflectance": {"wavelength_nm": 390, "reflectance_percent": 40}, "interband_ε2": {"0.5 eV": 31, "0.75 eV": 36, "1 eV": 43, "1.25 eV": 31, "1.5 eV": 27, "2 eV": 21, "3 eV": 13, "5 eV": 10}, "colour_CIELAB": {"L*": 75, "a*": 1, "b*": 5, "C*": 5}, "sunlight_absorbed_by_an_opaque_piece_percent": 47, "daylight_through_a_10_nm_film_percent": 26, "width_of_hyperbolic_range_eV": 0.0, "absorption_of_a_small_sphere_in_water_um2_per_um3": {"400 to 700 nm": 15, "700 to 1350 nm": 4.7}, "mean_interband_ε2_from_800_to_2500_nm": 34}, "structure": {"cell": {"a": 5.322, "c": 7.963}, "sites": [["Y", "3c", 0.5, 0, 0], ["Pt", "6i", 0.1525, 0.305, 0], ["B", "3d", 0.5, 0, 0.5]], "relaxed_in": "r²SCAN", "starting_structure": "a calculated one from the Materials Project"}, "ground_state": {"method": "r²SCAN", "program": "dft", "energy_above_hull_meV_per_atom": 0, "magnetic_order": "none"}, "notes_on_the_results": {"notes": ["The DFT code found the electrons' ground state again for the spectrum, with its own PAW datasets, at the structure that an earlier build had relaxed. The spectrum's ε₁ includes, at each photon energy, the part from the empty bands above those that are summed, and from the atoms' cores where their datasets allow that.", "The free electrons' plasma energy is 1.64 eV (1.3 across c and 2.2 along c). The plasmon is given for light polarised along c, where the crystal conducts best. That polarisation's ε₁ first rises through zero at 0.29 eV, but with an ε₂ of 51 that is too damped to count as a plasmon. The lowest zero that is sharp, or has little loss, is the plasmon at 11.34 eV.", "Up to 8 eV, the mean ε₂ of the transitions between bands has a local peak of 43 at 1.0 eV. For light polarised along c, the ε₂ of the transitions between bands is already over 1 at 0.3 eV, the lowest energy that is looked at, so no onset is given. A clear window, in which it stays under 1 just above the plasmon, is looked for only where the plasmon lies under 5 eV.", "The absorption of a small sphere of it in water has no strong, clear peak between 0.5 and 5 eV, but rises to 49 μm² per μm³ by 5 eV. The sphere's plasmon needs ε₁ near −3.5 and a small ε₂.", "From 4.17 eV to 4.86 eV, ε₁ is negative for one polarisation and positive for another, and that is the widest of several such stretches. But to count as hyperbolic it has to be larger in size than ε₂ in both, and no such range is 0.05 eV wide. Within that stretch it comes nearest at 4.28 eV, where ε is −0.85 + 11i across c and 3.2 + 12i along c."]}, "run_times": {"this_property": ["r²SCAN single point with independent-particle optics (12 atoms, 384 k-points, 107 empty bands, k·p interpolation between the k-points): 28 s on 16 vCPUs (Intel Xeon)."]}}